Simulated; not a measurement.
{"formula": "RbClF6", "space_group": "R-3", "property": "relaxed structure and formation energy", "method": {"name": "r²SCAN", "program": "dft", "known_error": "On oxides and halides in our tests, it missed measured formation enthalpies by 0.07 eV per atom and volumes by 1% on average. Its competing phases and elements may have used any of our builds. Put on one zero, their energies agreed within 0.13 meV per atom in nine of ten, but about one magnetic run in fifty ended in another state."}, "notes": ["A learned potential took the relaxation's first steps, and DFT finished it. No distortion of lower symmetry was looked for, except any that an order of spins or orbitals brings, so the crystal may be unstable against one.", "The hull is built from a list of measured and predicted phases of these elements, in the same method. Most of those were relaxed by a learned potential and then loosely by DFT, which in a few left the potential's cell as it was.", "The formation energy is relative to bcc Rb, Cl₂ molecules and F₂ molecules.", "Our list of phases has no other structure of this formula, so none was compared.", "The gap of a halide in r²SCAN is typically 25 to 35% too narrow, by our tests."], "structure": {"cell": {"a": 7.541, "c": 7.437}, "sites": [["Rb", "3a", 0, 0, 0], ["Cl", "3b", 0, 0, 0.5], ["F", "18f", 0.0582, 0.2155, 0.6414]], "relaxed_in": "r²SCAN", "before_relaxation": {"source": "a calculated one from the Alexandria database", "space_group": "R-3", "cell": {"a": 7.731, "c": 7.585}, "sites": [["Rb", "3a", 0, 0, 0], ["Cl", "3b", 0, 0, 0.5], ["F", "18f", 0.069, 0.2151, 0.6402]]}}, "values": {"formation_energy_eV_per_atom": -1.278, "energy_above_hull_meV_per_atom": 0, "cohesive_energy_eV_per_atom": 2.19, "band_gap_eV": 3.67, "gap_is_direct": false, "least_direct_gap_eV": 3.71, "density_g_per_cm3": 3.2, "volume_Å3_per_atom": 15.26, "magnetic_order": "none", "dimensions_of_bonding": 3, "is_polar": false, "nearest_neighbours_Å": {"Cl–F": 1.8, "Rb–F": 2.98}, "neighbours": {"Rb": "12 F (6 at 2.98 and 6 at 3.04 Å) [distorted RbF₁₂ cuboctahedron]", "Cl": "6 F at 1.80 Å", "F": "1 Cl at 1.80 Å and 2 Rb at 2.98 and 3.04 Å"}, "lowest_mixture_of_other_formulas": [{"formula": "ClF5", "space_group": "Cmc2_1", "share_of_atoms": 0.5, "formation_energy_eV_per_atom": -0.665, "structure_is_from": "the Materials Project"}, {"formula": "RbF2", "space_group": "I4/mmm", "share_of_atoms": 0.25, "formation_energy_eV_per_atom": -2.038, "structure_is_from": "Alexandria"}, {"formula": "RbClF4", "space_group": "C2/c", "share_of_atoms": 0.25, "formation_energy_eV_per_atom": -1.547, "structure_is_from": "Alexandria"}], "energy_above_that_mixture_meV_per_atom": -49}, "notes_on_the_results": {"notes": ["The relaxed crystal is itself among the listed phases, one from Alexandria.", "No moments survive from a start with parallel spins.", "The band gap is indirect, from a point near k = (0, 0, 0.87) to the zone-boundary point k = (0.5, 0, 0.5). The least direct gap lies at the zone-boundary point k = (0.5, 0, 0.5). Here k is in the reciprocal axes of the conventional cell."]}, "run_times": {"relaxation_and_ground_state": ["The learned potential PET-MAD, first guess at the structure, which DFT may not use (8 atoms): 16 s on 4 vCPUs (AMD EPYC).", "r²SCAN single point, 2 runs (8 atoms): 8 s (81 k-points, spin-polarised) and 11 s (320 k-points) on 4 vCPUs (Intel Xeon).", "r²SCAN relaxation (8 atoms, 81 k-points, 5 steps): 8 s on 4 vCPUs (Intel Xeon).", "r²SCAN single point with band energies, 2 runs (8 atoms, 81 k-points): 8 s (bands at 32 k-points) and 12 s (bands at 92 k-points) on 4 vCPUs (Intel Xeon).", "Together these used 4.2 vCPU-minutes."]}}